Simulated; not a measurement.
{"formula": "CoCr3(PO4)4", "space_group": "Pm", "property": "magnetic ground state among collinear orders", "method": {"name": "r²SCAN+U (U = 2.3 eV on Co and 1 eV on Cr)", "program": "dft", "known_error": "On oxides and halides with a U in our tests, it told rightly whether a magnet has a net moment or is an antiferromagnet in 158 of 184, missed measured ordered moments by 0.3 μB on average, and gave an order to 10 of 11 that really have none. Its competing phases and elements may have used one too. Put on one zero, their energies agreed within 0.13 meV per atom in nine of ten, but about one magnetic run in fifty ended in another state."}, "notes": ["The moments are spins alone, and a site's is that within a sphere whose radius is about 0.4 of its atom's shortest bond.", "A label such as Cr1 counts that element's sites, in the structure's order.", "In our tests on oxides, the gap in r²SCAN with a U missed measured ones by 0.5 eV on average, and was about as often too wide as too narrow."], "caution": "Some of these results are doubtful; see the notes after them.", "structure": {"cell": {"a": 4.719, "b": 5.658, "c": 9.702, "beta": 90.85}, "sites": [["Co", "1a", -0.0061, 0, 0.0096], ["Cr", "1a", 0.3906, 0, 0.5087], ["Cr", "1b", 0.4971, 0.5, 0.0473], ["Cr", "1b", 0.8923, 0.5, 0.5474], ["P", "1a", 0.5558, 0, 0.1893], ["P", "1a", 0.8364, 0, 0.6895], ["P", "1b", 0.0633, 0.5, 0.867], ["P", "1b", 0.3252, 0.5, 0.3648], ["O", "1a", 0.1508, 0, 0.6661], ["O", "1a", 0.2367, 0, 0.1616], ["O", "1a", 0.614, 0, 0.3426], ["O", "1a", 0.7806, 0, 0.8433], ["O", "1b", 0.1216, 0.5, 0.7139], ["O", "1b", 0.2583, 0.5, 0.2126], ["O", "1b", 0.6413, 0.5, 0.3902], ["O", "1b", 0.7482, 0.5, 0.8918], ["O", "2c", 0.2208, 0.2907, 0.9418], ["O", "2c", 0.1739, 0.2899, 0.4426], ["O", "2c", 0.7025, 0.2123, 0.1157], ["O", "2c", 0.6794, 0.2098, 0.6137]], "relaxed_in": "r²SCAN+U (U = 2.3 eV on Co and 1 eV on Cr)", "starting_structure": "a calculated one from the Materials Project"}, "values": {"magnetic_order": "ferrimagnetic", "kind_of_order_is_decided_in_this_method": false, "net_moment_μB_per_formula_unit": 5.0, "magnetisation_T": 0.22, "site_moments_μB": {"Co": -2.98, "Cr1": 2.4, "Cr2": 2.38, "Cr3": 2.4, "O2": -0.16, "O4": -0.13, "O9": -0.06, "O11": -0.07}, "list_of_orders": [{"order": "the ground state's order (spins opposed in all of the Co–Cr2 pairs at 3.71 Å, none of the Cr1–Cr3 pairs at 3.71 Å, all of the Co–Cr1 pairs at 5.16 Å and none of the Cr2–Cr3 pairs at 5.22 Å)", "energy_meV_per_magnetic_atom": -22}, {"order": "spins opposed in all of the Co–Cr2 pairs at 3.71 Å, all of the Cr1–Cr3 pairs at 3.71 Å, all of the Co–Cr1 pairs at 5.16 Å and none of the Cr2–Cr3 pairs at 5.22 Å", "energy_meV_per_magnetic_atom": -20}, {"order": "spins opposed in all of the Co–Cr2 pairs at 3.71 Å, none of the Cr1–Cr3 pairs at 3.71 Å, none of the Co–Cr1 pairs at 5.16 Å and none of the Cr2–Cr3 pairs at 5.22 Å", "energy_meV_per_magnetic_atom": -19.9}, {"order": "parallel spins", "energy_meV_per_magnetic_atom": 0}]}, "ground_state": {"method": "r²SCAN+U", "program": "dft", "energy_above_hull_meV_per_atom": 34}, "notes_on_the_results": {"notes": ["By their coarse meshes of k-points, the list's energies can be several meV off.", "Spins are opposed in all of the Co–Cr2 pairs at 3.70 Å and in none of the Cr1–Cr3 pairs at 3.70 Å.", "This is the lowest state found from 36 collinear starts. The list's distances and energies, per Co or Cr atom, are from rougher runs with fewer k-points, on the structure relaxed from parallel spins. With the two compared states relaxed and with the full k-points, this state lies 23 meV per Co or Cr atom below parallel spins. The list leaves out further states, from −19.8 up.", "The electrons with a U may settle in several states, and this is the lowest that a search found in this cell."]}}